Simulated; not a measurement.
{"formula": "HfMoSi", "space_group": "Pnma", "property": "surface energy and work function", "of": {"face": "(0 0 1)", "termination": "Hf, with Si at 0.25 Å beneath it as cut"}, "method": {"name": "r²SCAN on a slab", "program": "dft", "known_error": "In our r²SCAN tests, work functions were 0.2 eV too low on average and up to 0.7 (37 faces of 16 crystals), and five elements' mean surface energies within 21% of measurement; compounds' are untested."}, "notes": ["The surface stress is rough: in our test on one face of a metal, it went from 0.8 to 1.9 N/m with the mesh and the thickness.", "The cut breaks 24.8 Hf–Mo (3.07 to 3.29 Å), 16.6 Hf–Si (2.74 Å) and 8.3 Mo–Si (2.60 Å) bonds per nm², for the two new faces together.", "The slab is bare and stoichiometric. A learned potential (PET-OMat) chose its cut and starting positions, from which r²SCAN relaxed it. A reconstruction may have been missed, and no other thickness was tried.", "The values leave out spin–orbit coupling."], "values": {"surface_energy_J_per_m2": 2.59, "work_function_eV": 4.3, "tensile_surface_stress_averaged_over_directions_N_per_m": 2.5, "outer_atoms_move_out_from_slab_middle_A": {"Hf": -0.15}}, "structure": {"cell": {"a": 6.928, "b": 3.486, "c": 8.174}, "sites": [["Hf", "4c", 0.044, 0.25, 0.1674], ["Mo", "4c", 0.1338, 0.25, 0.5625], ["Si", "4c", 0.2565, 0.25, 0.8631]], "relaxed_in": "r²SCAN", "starting_structure": "a calculated one from the Materials Project", "slab": {"atoms": 24, "thickness_A": 16.3, "surface_cell": {"a": 3.49, "b": 6.93, "gamma": 90.0}}}, "ground_state": {"method": "r²SCAN", "program": "dft", "energy_above_hull_meV_per_atom": 0, "magnetic_order": "none"}, "run_times": {"this_property": ["The learned potential PET-OMat, first guess at the structure, which DFT may not use (12 atoms): 13 s on 4 vCPUs (AMD EPYC).", "The learned potential PET-OMat, screening and relaxations of candidate slabs, 4 runs (at most 112 atoms): from 37 s (1 face) to 2.4 min (14 faces) on 16 vCPUs, summing to 4.5 min.", "r²SCAN relaxation in a fixed cell (24 atoms, 44 k-points, cell with vacuum, 6 steps): 4 s on one H100 GPU.", "r²SCAN single point, 4 runs: from 18 s (12 atoms, 1,120 k-points) to 47 s (24 atoms, 112 k-points, cell with vacuum) on 16 vCPUs (AMD EPYC), summing to 2.4 min.", "r²SCAN single point, 2 runs (12 atoms): 78 s (1,024 k-points) and 1.9 min (1,248 k-points) on 4 vCPUs (AMD EPYC).", "r²SCAN relaxation in a fixed cell, 2 runs (24 atoms, cell with vacuum): 38 s (55 k-points, 6 steps) and 44 s (66 k-points, 7 steps) on 16 vCPUs (AMD EPYC).", "Together these used 2.4 vCPU-hours and 4 s of an H100.", "These runs were for 3 cuts of its faces together."]}}